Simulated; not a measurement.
{"property": "core-level binding energies and their shifts (XPS)", "surface": "bare W(110)", "species": "SiHMe3 (trimethylsilane), after a reaction on the surface. It is split into C3H9Si (bonded to the surface's W) and H (bonded to the surface's W). Within the adsorbate 1 Si–H bond opened.", "structure_from": "r²SCAN+rVV10 in our DFT code relaxed it, after a search with a learned potential. That search was for the whole adsorbate and met this product on the way, so other products may lie lower, and the barrier to it wasn't calculated. In that functional it lies at -2.35 eV from the clean slab and the free adsorbate.", "series": ["Core levels of the products of the adsorption of trimethylsilyl compounds, Me3SiX, on bare W(110), changing the group X", "Core levels of the products of the adsorption of the methylsilanes on bare W(110), changing the number of methyl groups", "Core levels of the products of the adsorption of SiHMe3 on the close-packed faces of bare metals, changing the metal", "Core levels of the products of the adsorption of SiHMe3 on the metals, nitrides and oxides that meet in selective deposition, changing the surface"], "slab": "The slab was cut from the bulk crystal, with 4 atomic layers. The lowest 2 are held at the bulk's places. Here its cell has 64 W, Si, 10 H and 3 C in all, on 1.13 nm², which makes 0.88 of the added species per nm².", "definition": "A binding energy is the energy that takes one electron out of that atom's core shell, with the other electrons relaxed and the nuclei held, as in the main line of an X-ray photoelectron spectrum (XPS). It counts from the Fermi level. For a shift from a gas, the clean face's work function is added. A shift is this line less the other, so that a positive one is a higher binding energy. Its initial-state part is the change in the depth of the shell's Kohn–Sham level without a hole, and its final-state part is the rest, which is negative where the hole is better screened. Satellites, multiplets and vibrations are left out.", "method": "Plane-wave PAW DFT in VASP 6.6.1, in r²SCAN, RPBE and PBEsol, all on that one structure, with a cutoff of 450 eV, real-space projectors, Gaussian smearing of 0.15 eV, a Γ-centred 3×3 mesh, and the Coulomb kernel cut off across the vacuum. The PAW files are W_sv_GW, Si_GW, H and C. Each energy is the difference of two self-consistent total energies, with and without the hole (ΔSCF). The hole is spherical and has no spin, and the rest of the core is frozen. The runs have no spin. The electron goes to the Fermi level. Our own classical correction, for a charge and its mirror image with the calculated dipole, takes out the repulsion of the hole's periodic images. Charges are Bader's, from critic2, and count the hole's own. They're only a rough guide to a shift, since a hole makes its atom's basin swell, and the border between two atoms of one element moves easily. So a species' gain of Bader electrons overstates what the hole draws from the slab, most of all where its atom is bonded to the surface. A bond here is a distance within about 0.4 Å of the sum of two covalent radii. For H that is 0.3 Å, so a line's fragment may be named without an H that bridges to the surface.", "scale": "The calculation gives only differences, so each functional is made to match one measured line of each element, which no shift depends on: Si 2p3/2 at 107.1 eV in SiH4 gas (our estimate from the 107.3 eV that Ozaki et al., 2016 give for Si 2p, which we take for the doublet's centre); C 1s at 290.84 eV in CH4 gas (as given by Wang and Chong, 2025); W 4f7/2 at 31.4 eV from the Fermi level in tungsten (as given by the X-Ray Data Booklet).", "known_errors": "Our lab check was on faces of metals, clean and with atoms or small molecules. r²SCAN missed 19 measured shifts of the substrate's own top atoms by 0.07 eV on average, or 20% of their mean size (RPBE by 0.06 eV and PBEsol by 0.06 eV), and by 0.1 at most, and had the right sign in 15 of the 15 of 0.2 eV or more. It missed 34 binding energies by 0.20 eV on average, or 0.05% (RPBE by 0.26 eV and PBEsol by 0.27 eV), and by 0.7 at most. In a change of those from one species or surface to another it missed by 0.29 eV, or 23% of the changes' mean size. That met our own marks. It had no case like this one, with such a species on this sort of substrate, so these values' errors may be larger. On the molecules by which we chose the PAW files, r²SCAN's shifts differed on average from those of all-electron PySCF, whose whole core relaxes, by 0.18 eV for Si (7%; 6 molecules; 0.11 eV in the final-state part alone), 0.05 eV for C (1%; 10 molecules; 0.03 eV in the final-state part alone) and 0.07 eV for W (1%; 4 molecules; 0.03 eV in the final-state part alone). In tests on Al, Cu or Ru, a line moved by 0.02 eV on average and 0.07 at most with the holes twice as far apart, at the same coverage (6 holes, in PBEsol); by 0.01 eV on average and 0.02 at most with a finer k-mesh (6 holes, in PBEsol); by 0.04 eV on average and 0.14 at most with a cutoff of 600 eV and exact projectors (6 holes, in r²SCAN). At the top of a tall species the holes' distance moved one by 0.11 eV. No thicker slab of a metal was tested. No shift of a surface species from a free molecule was checked against measurements, and such a one also has the error of the face's vacuum level. The lines are for this coverage, and include the field of the species in the other cells. In three PBEsol tests outside metals, a quarter of the coverage moved a line by 0.14 to 0.37 eV, or 14 to 27% of the species' change to the vacuum level. A line also depends on its structure: bonds 0.02 Å shorter moved one molecule's Hf 4f by 0.22 eV.", "substrate": {"about": "Its own lines are of a hole in a supercell of 64 atoms of the bulk crystal, at the slab's calculated lattice. The scales' crystals have lattices of their own, so even a pure metal's line can differ a little from the one that sets its scale.", "binding_energy_eV": {"W 4f7/2": {"r²SCAN": 31.39, "RPBE": 31.39, "PBEsol": 31.39}}, "clean_face's_work_function_eV": {"r²SCAN": 4.92, "RPBE": 4.68, "PBEsol": 4.92}, "work_function_with_the_species_in_r²SCAN_eV": 4.11}, "lines": [{"line": "Si 2p3/2", "atom": "Si1", "which_is": "Si in C3H9Si, bonded to 3 C, and to 3 W of the surface", "atoms_like_it_with_itself": 1, "bond_lengths_ang": {"C": [1.89, 1.92, 1.92], "surface W": [2.62, 2.77, 2.77]}, "height_over_the_clean_face's_outermost_heavy_atom_ang": 2.2, "binding_energy_eV": {"r²SCAN": 99.85, "RPBE": 99.9, "PBEsol": 99.94}, "shifts": [{"from": "free SiHMe3's Si bonded to H and 3 C", "eV": {"r²SCAN": -1.2, "RPBE": -1.34, "PBEsol": -1.14}, "initial-state_part_in_r²SCAN_eV": 1.66, "final-state_part_in_r²SCAN_eV": -2.86}], "in_r²SCAN": {"bader_charge_without_and_with_the_hole_e": [1.78, 0.92], "species'_gain_of_bader_electrons_with_the_hole": 0.88, "correction_for_the_hole's_images_already_included_eV": -0.01}}, {"line": "C 1s", "atom": "C2", "which_is": "C in C3H9Si, bonded to 3 H and Si, and to W of the surface", "atoms_like_it_with_itself": 2, "bond_lengths_ang": {"H": [1.09, 1.09, 1.13], "Si": [1.92], "surface W": [2.61]}, "height_over_the_clean_face's_outermost_heavy_atom_ang": 2.7, "binding_energy_eV": {"r²SCAN": 283.86, "RPBE": 283.92, "PBEsol": 283.94}, "shifts": [{"from": "free SiHMe3's C bonded to 3 H and Si", "eV": {"r²SCAN": -1.15, "RPBE": -1.31, "PBEsol": -1.13}, "initial-state_part_in_r²SCAN_eV": 1.78, "final-state_part_in_r²SCAN_eV": -2.93}], "in_r²SCAN": {"bader_charge_without_and_with_the_hole_e": [-0.77, -1.41], "species'_gain_of_bader_electrons_with_the_hole": 0.58, "correction_for_the_hole's_images_already_included_eV": -0.02}}, {"line": "C 1s", "atom": "C3", "which_is": "C in C3H9Si, bonded to 3 H and Si", "atoms_like_it_with_itself": 1, "bond_lengths_ang": {"H": [1.09, 1.09, 1.1], "Si": [1.89]}, "height_over_the_clean_face's_outermost_heavy_atom_ang": 3.5, "binding_energy_eV": {"r²SCAN": 283.77, "RPBE": 283.84, "PBEsol": 283.82}, "shifts": [{"from": "free SiHMe3's C bonded to 3 H and Si", "eV": {"r²SCAN": -1.24, "RPBE": -1.39, "PBEsol": -1.25}, "initial-state_part_in_r²SCAN_eV": 1.07, "final-state_part_in_r²SCAN_eV": -2.31}], "in_r²SCAN": {"bader_charge_without_and_with_the_hole_e": [-0.71, -1.38], "species'_gain_of_bader_electrons_with_the_hole": 0.54, "correction_for_the_hole's_images_already_included_eV": -0.08}}, {"line": "W 4f7/2", "atom": "W4", "which_is": "surface W bonded to H and 10 W, and to C and Si of the species", "atoms_like_it_with_itself": 2, "bond_lengths_ang": {"H": [2.12], "W": "2.74 to 3.19", "species C": [2.61], "species Si": [2.77]}, "height_over_the_clean_face's_outermost_heavy_atom_ang": 0.1, "binding_energy_eV": {"r²SCAN": 31.34, "RPBE": 31.34, "PBEsol": 31.34}, "shifts": [{"from": "the substrate's own line", "eV": {"r²SCAN": -0.06, "RPBE": -0.05, "PBEsol": -0.05}, "initial-state_part_in_r²SCAN_eV": 0.09, "final-state_part_in_r²SCAN_eV": -0.15}], "in_r²SCAN": {"bader_charge_without_and_with_the_hole_e": [0.13, -0.47], "correction_for_the_hole's_images_already_included_eV": 0.0}}, {"line": "W 4f7/2", "atom": "W5", "which_is": "surface W bonded to H and 10 W", "atoms_like_it_with_itself": 2, "bond_lengths_ang": {"H": [2.02], "W": "2.69 to 3.17"}, "height_over_the_clean_face's_outermost_heavy_atom_ang": 0.0, "binding_energy_eV": {"r²SCAN": 31.2, "RPBE": 31.2, "PBEsol": 31.2}, "shifts": [{"from": "the substrate's own line", "eV": {"r²SCAN": -0.19, "RPBE": -0.2, "PBEsol": -0.19}, "initial-state_part_in_r²SCAN_eV": -0.02, "final-state_part_in_r²SCAN_eV": -0.17}], "in_r²SCAN": {"bader_charge_without_and_with_the_hole_e": [0.06, -0.51], "correction_for_the_hole's_images_already_included_eV": 0.0}}, {"line": "W 4f7/2", "atom": "W6", "which_is": "surface W bonded to H and 10 W, and to Si of the species", "atoms_like_it_with_itself": 1, "bond_lengths_ang": {"H": [1.91], "W": "2.70 to 3.17", "species Si": [2.62]}, "height_over_the_clean_face's_outermost_heavy_atom_ang": 0.0, "binding_energy_eV": {"r²SCAN": 31.12, "RPBE": 31.13, "PBEsol": 31.13}, "shifts": [{"from": "the substrate's own line", "eV": {"r²SCAN": -0.28, "RPBE": -0.26, "PBEsol": -0.26}, "initial-state_part_in_r²SCAN_eV": -0.18, "final-state_part_in_r²SCAN_eV": -0.1}], "in_r²SCAN": {"bader_charge_without_and_with_the_hole_e": [0.19, -0.44], "correction_for_the_hole's_images_already_included_eV": 0.0}}], "agreement_of_the_functionals": {"shifts_whose_sign_they_agree_on": 5, "shifts_whose_sign_they_disagree_on": 0, "other_shifts_within_0.1_eV_of_zero_in_one_or_more": 1, "their_mean_span": "0.09 eV, or 13% of the shifts' mean size"}, "clean_face's_top_atoms'_binding_energies_in_r²SCAN_eV": ["W bonded to 10 W, 0.0 Å deep: 31.16", "W bonded to 14 W, 2.2 Å deep: 31.40"], "structure": {"about": "In Å, with z along the outward normal. The atoms with lines are numbered, and the rest of the species and the slab's nearest atoms follow.", "cell_ang": [[10.951, 0.0, 0.0], [-3.65, 10.325, 0.0], [0.0, 0.0, 22.0]], "atoms": ["Si1 0.00 0.00 0.00", "C2 1.74 0.66 0.49", "C3 -1.11 0.79 1.31", "W4 1.58 0.84 -2.12", "W5 -3.91 0.82 -2.21", "W6 -1.16 0.82 -2.20", "C -0.04 -1.85 0.49", "H -0.93 -2.01 1.10", "H 0.86 -2.08 1.06", "H -0.09 -2.72 -0.23", "H -2.14 0.43 1.22", "H -1.12 1.88 1.22", "H -0.74 0.52 2.30", "H 1.58 1.54 1.11", "H 2.25 -0.12 1.06", "H 2.54 0.99 -0.23", "H -2.46 1.74 -1.14", "W -0.26 -1.77 -2.12", "W -2.99 2.11 -4.39", "W -2.07 -0.48 -4.39", "W -0.24 2.11 -4.39", "W -4.82 -0.47 -4.40", "W -2.99 5.96 -2.25", "W -6.62 0.84 -2.25", "W 0.66 3.41 -2.24", "W -3.00 -1.76 -2.24", "W -2.08 3.41 -2.21", "W 2.48 2.11 -4.39", "W -4.84 3.42 -2.23", "W 0.65 -0.46 -4.38", "W 2.51 -1.78 -2.26", "W -5.73 2.11 -4.39", "W 3.39 3.41 -2.23", "W -5.73 -1.74 -2.23", "W 3.39 -0.46 -4.39", "W -5.74 5.99 -2.23"]}, "run_times": ["the ground state of a slab in VASP, in PBEsol and then RPBE and then r²SCAN (78 atoms): 6,540 s on 16 vCPUs (AMD EPYC).", "a core hole of a slab in VASP, in PBEsol and then RPBE and then r²SCAN, 6 runs (78 atoms): 4,900 to 9,800 s each on 16 vCPUs (AMD EPYC, Intel Xeon)."]}